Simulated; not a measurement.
{"formula": "La3NbO4Se2F2", "space_group": "Pnma", "property": "orbital make-up of the electronic states", "method": {"name": "r²SCAN, with Löwdin's projections of the states", "program": "our DFT code", "known_error": "In our tests on 61 crystals, our DFT code and VASP agreed within 0.05 eV on a centre and 1 point on a share nine times in ten, but another choice of orbitals often changes a share by 10 to 60% of itself, and typically moves a centre by 0.1 eV, or by 0.3 for an early metal's d and 0.7 for a metal's p."}, "notes": ["Our DFT code projects the states on free atoms' orbitals, made orthogonal by Löwdin's method, and our own script averages over energy, so counts and shares are approximate.", "A shell's centre is the mean energy of the middle 80% of its filled states, over all its element's atoms, and its marks are the means around their 10% and 90% points. Its count includes its share of the bonds, so a formally empty shell has one too.", "What a shell has below the lowest energy that is counted, as in the 2s bands of N, O and F, is left out, so its count can be short.", "Energies are from the valence-band top, and states are counted down to −12 eV. A shell may have gaps between its marks, so its centre is a mean and needn't be a level. Weight in a distant band can pull a mark far out, and the centre too.", "The shares of the highest filled and the lowest empty state are means over any states that are degenerate with them. Those within 0.3 eV can differ, since a flatter band nearby can outweigh that state.", "The rest of the states lies in shells that aren't named, such as most elements' outer s, or in no orbital, as between the atoms. Most metals' empty p shells aren't projected on, so their neighbours' counts and shares take in part of that weight.", "The d shell of La is wide enough to take in part of the neighbours' states, so its weight in the filled states can be too high.", "The f shell of La is empty in the free atom, so its count is mixed in from other states, and its weight in the filled states depends much on the projection.", "r²SCAN puts the empty f levels of La too low, so their share of the lowest empty states can be too high.", "These states are calculated without spin–orbit coupling, which would split Se 4p.", "The remaining notes are on the crystal's structure and ground state.", "The gap in r²SCAN is typically 20 to 30% too narrow, by our tests."], "structure": {"cell": {"a": 11.357, "b": 4.006, "c": 18.173}, "sites": [["La", "4c", 0.004, 0.25, 0.1067], ["La", "4c", 0.0656, 0.25, 0.6987], ["La", "4c", 0.2938, 0.25, 0.9679], ["Nb", "4c", 0.1938, 0.25, 0.3046], ["O", "4c", 0.0547, 0.25, 0.2458], ["O", "4c", 0.282, 0.25, 0.3999], ["O", "4c", 0.3153, 0.25, 0.2398], ["O", "4c", 0.3277, 0.25, 0.8203], ["Se", "4c", 0.007, 0.25, 0.42], ["Se", "4c", 0.2851, 0.25, 0.5915], ["F", "4c", 0.0618, 0.25, 0.8314], ["F", "4c", 0.0692, 0.25, 0.9732]], "relaxed_in": "r²SCAN", "starting_structure": "a calculated one from the Materials Project"}, "values": {"filled_shells": {"La 5d": {"electrons_per_atom": 1.3, "centre_eV": -3.62, "lower_mark_eV": -8.2, "upper_mark_eV": -0.8}, "La 4f": {"electrons_per_atom": 0.2, "centre_eV": -2.7, "lower_mark_eV": -5.7, "upper_mark_eV": -0.6}, "Nb 4d": {"electrons_per_atom": 2.6, "centre_eV": -5.08, "lower_mark_eV": -6.2, "upper_mark_eV": -3.9}, "O 2p": {"electrons_per_atom": 4.8, "centre_eV": -3.79, "lower_mark_eV": -5.5, "upper_mark_eV": -2.3}, "Se 4p": {"electrons_per_atom": 4.6, "centre_eV": -1.19, "lower_mark_eV": -2.6, "upper_mark_eV": -0.5}, "F 2p": {"electrons_per_atom": 5.5, "centre_eV": -5.5, "lower_mark_eV": -6.3, "upper_mark_eV": -4.5}}, "shares_within_0.3_eV_of_the_valence_band_top_percent": {"Se 4p": 77, "La 5d": 7, "O 2p": 6, "La 4f": 4, "Nb 4d": 1, "F 2p": 1, "the rest": 4}, "shares_within_0.3_eV_of_the_conduction_band_bottom_percent": {"Nb 4d": 71, "O 2p": 15, "La 5d": 7, "La 4f": 5, "the rest": 2}, "shares_of_the_highest_filled_state_percent": {"Se 4p": 81, "La 5d": 8, "La 4f": 5, "O 2p": 3, "F 2p": 1, "the rest": 2}, "shares_of_the_lowest_empty_state_percent": {"Nb 4d": 72, "O 2p": 14, "La 5d": 8, "La 4f": 5, "the rest": 1}}, "ground_state": {"method": "r²SCAN", "program": "our DFT code", "energy_above_hull_meV_per_atom": 0, "magnetic_order": "none"}, "run_times": {"this_property": ["Our DFT code, r²SCAN single point with density of states (48 atoms, 54 k-points, 210-point k-mesh for the density of states): 3.1 min on 16 vCPUs (AMD EPYC)."]}}